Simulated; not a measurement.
{"formula": "Sr6Ag3Au", "space_group": "P2_1/m", "property": "plasma frequency and Fermi velocity", "method": {"name": "r²SCAN", "program": "The DFT code and BoltzTraP2 26.3.1", "known_error": "In our tests on 28 metals, its plasma frequencies missed the measured ones by 13% in the median and were mostly too high, most of all in the magnets Fe and FeSn, at 1.7 and 2.6 times the measured."}, "notes": ["BoltzTraP2 interpolated the bands from 4365 irreducible k-points. The sums over the Fermi surface are at 300 K, without spin–orbit coupling. The plasma frequency is Drude's, unscreened. All electrons are taken to have one mean free path λ, which isn't calculated. Correlations that make electrons heavier are left out."], "values": {"plasma_frequency_eV": 2.1, "rms_fermi_velocity_1e5_m_per_s": 2.8, "resistivity_times_mean_free_path_1e-16_ohm_m2": 35.0, "lowest_plasma_frequency_eV": 1.86, "highest_plasma_frequency_eV": 2.24, "resistivity_times_mean_free_path_along_best_axis_1e-16_ohm_m2": 30.7, "resistivity_times_mean_free_path_along_worst_axis_1e-16_ohm_m2": 43.1}, "structure": {"cell": {"a": 12.029, "b": 4.447, "c": 14.727, "beta": 111.31}, "sites": [["Sr", "2e", 0.0144, 0.25, 0.3845], ["Sr", "2e", 0.0668, 0.25, 0.9035], ["Sr", "2e", 0.3982, 0.25, 0.5853], ["Sr", "2e", 0.6548, 0.25, 0.8981], ["Sr", "2e", 0.6595, 0.25, 0.2005], ["Sr", "2e", 0.739, 0.25, 0.6746], ["Ag", "2e", 0.1568, 0.25, 0.1529], ["Ag", "2e", 0.422, 0.25, 0.9728], ["Ag", "2e", 0.8082, 0.25, 0.473], ["Au", "2e", 0.425, 0.25, 0.2729]], "relaxed_in": "r²SCAN", "starting_structure": "a calculated one from the Alexandria database"}, "ground_state": {"method": "r²SCAN", "program": "dft", "energy_above_hull_meV_per_atom": 58, "magnetic_order": "none"}, "notes_on_the_results": {"notes": ["The plasma frequency is 2.24 eV at 10° from a, 2.17 along b and 1.86 at 10° from the normal to the ab plane, with a root mean square of 2.10. On their own k-mesh, these sums have 0.79 states per eV and atom at the Fermi level.", "The resistivity times λ is 30.7 × 10⁻¹⁶ Ω m² along b, 33.4 at 2° from a and 43.1 at 2° from the normal to the ab plane, with a harmonic mean of 35.0."]}, "run_times": {"this_property": ["r²SCAN single point with band energies, 16 runs (20 atoms, 70 k-points): from 45 s (bands at 35 k-points) to 6.7 min (bands at 873 k-points) on 16 vCPUs (Intel Xeon), summing to 55 min.", "BoltzTraP2, band interpolation and Boltzmann transport, 5 runs (20 atoms, 12 bands): from 2 s (35 irreducible k-points) to 13 s (1,584 irreducible k-points) on 4 vCPUs (AMD EPYC), summing to 22 s.", "BoltzTraP2, band interpolation and Boltzmann transport (20 atoms, 12 bands, 4,365 irreducible k-points): 46 s on 32 vCPUs (Intel Xeon).", "Together these used 15 vCPU-hours."]}}